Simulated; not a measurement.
{"material": "amorphous Zr₀.₆Be₀.₄O₁.₆ on 4H-SiC", "family": "amorphous insulators on GaN and silicon carbide", "design": {"channel": "4H-SiC", "host": "Zr", "guest": "Be", "share": 0.4, "nitrogen": 0}, "what": "one cell of amorphous Zr₀.₆Be₀.₄O₁.₆", "formula": "Be17Zr26O69", "method": "Quenched from the melt with the learned potential PET-MAD, which also gave the vibrations, and relaxed with its cell in r²SCAN (our DFT code). The gap with vibrations is from one snapshot, so its difference from the gap at rest is noisy. A gap is at Γ. It passes over one filled level for every 20 anions, and up to as many empty ones that are spread over fewer than ten atoms. The optical permittivity is from r²SCAN in VASP.", "check_against_measurements": {"summary": "Barriers for holes were compared with 18 photoemission values from three groups, mostly of simple oxides on GaN. A change of insulator within one group's values was 0.63 eV off, against 1.03 eV for predicting no change, but among the metal oxides alone it was hardly better than predicting no change. Barriers for electrons failed the same check (1.6 eV off, no better than no change), and oxynitrides, the interface's own dipole and the other properties are unchecked.", "properties": {"barrier for holes": {"bar": "missed, with an error in a change of 0.63 eV, where 0.5 was allowed and predicting no change gives 1.03", "least_change_taken_as_resolved": "0.65 eV"}}, "failed": {"barrier for electrons": "an error in a change of 1.63 eV, against a bar of 0.50 and 1.60 for predicting no change"}}, "known_limit": "Against 12 measured cases on GaN and SiC, ten of this method's conduction edges were within about 0.8 eV, as often high as low. MgO's was about 3 eV too low, and that of an oxide of Al and Ti 1.5 eV too high. So a change in the barrier for electrons between insulators was no better than predicting none.", "caveats": ["By our own rule, a cell is partly crystallised if its cations' strongest Bragg peak is over half a perfect crystal's. Glassy ones have 0.15 to 0.4 of it, and some lie between.", "The hybrid's gaps of these glasses can miss those of real films by about 2 eV either way. Silica's is 9.9 eV against a measured 8.9 (Afanas'ev and Stesmans, 2000), and MgO's barriers on GaN are 2.3 eV for holes and 0.1 for electrons, against a measured 1.2 and 2.8 (Supardan and colleagues, 2019)."], "quench_ps": 14.7, "partly_crystallised": false, "density_g_cm3": 4.499, "optical_permittivity_zz": 4.0, "gap_ev": {"r2scan": 4.4, "hse06": 5.484, "dielectric_dependent_pbe0": 6.254, "dielectric_dependent_pbe0_with_vibrations": 5.699}, "cations": {"Be": {"anions_around": 3.647, "median_bond_angstrom": 1.605}, "Zr": {"anions_around": 6.269, "median_bond_angstrom": 2.12}}, "largest_force_left_ev_angstrom": 0.035, "structure_from_learned_potential": {"lattice_angstrom": [[11.007, 0.0, 0.0], [0.0, 11.007, 0.0], [0.0, 0.0, 11.007]], "sites_fractional": [["O", 0.7044, 0.8048, 0.4967], ["Be", 0.7574, 0.4309, 0.0762], ["Be", 0.7085, 0.9265, 0.568], ["Be", 0.6107, 0.3233, 0.4523], ["Zr", 0.0854, 0.119, 0.9669], ["O", 0.0823, 0.2318, 0.56], ["O", 0.1114, 0.2378, 0.8166], ["O", 0.5704, 0.5963, 0.6029], ["Zr", 0.1364, 0.3427, 0.415], ["O", 0.2636, 0.1765, 0.0348], ["O", 0.3071, 0.969, 0.668], ["Zr", 0.4472, 0.0306, 0.5784], ["Be", 0.7571, 0.212, 0.7693], ["O", 0.4428, 0.1432, 0.8445], ["O", 0.2101, 0.9052, 0.3642], ["O", 0.078, 0.4852, 0.9273], ["O", 0.0786, 0.0611, 0.1432], ["O", 0.7992, 0.0807, 0.1384], ["O", 0.4334, 0.4757, 0.2124], ["Be", 0.6031, 0.8827, 0.7777], ["Zr", 0.0595, 0.9054, 0.4713], ["Zr", 0.5489, 0.7072, 0.456], ["Be", 0.7761, 0.5778, 0.9479], ["Be", 0.3554, 0.741, 0.0514], ["O", 0.511, 0.7329, 0.0452], ["O", 0.3337, 0.9822, 0.154], ["Zr", 0.9715, 0.3648, 0.8411], ["O", 0.0541, 0.8198, 0.0526], ["O", 0.0603, 0.9948, 0.6428], ["Be", 0.8209, 0.7364, 0.8326], ["O", 0.7493, 0.8658, 0.8178], ["Zr", 0.0476, 0.6696, 0.9397], ["O", 0.5209, 0.5262, 0.8198], ["O", 0.6864, 0.3068, 0.0672], ["O", 0.9415, 0.7847, 0.5289], ["O", 0.4825, 0.2828, 0.4752], ["Zr", 0.4923, 0.5343, 0.9956], ["O", 0.176, 0.717, 0.8321], ["Zr", 0.7899, 0.4792, 0.3739], ["O", 0.3591, 0.6462, 0.3956], ["Zr", 0.2987, 0.796, 0.7406], ["O", 0.0277, 0.2878, 0.2618], ["Zr", 0.9407, 0.1278, 0.2515], ["Zr", 0.2803, 0.5798, 0.231], ["O", 0.4776, 0.2167, 0.2341], ["O", 0.7921, 0.1885, 0.3539], ["O", 0.9542, 0.765, 0.7653], ["O", 0.618, 0.5737, 0.3514], ["Zr", 0.3339, 0.2971, 0.1475], ["Zr", 0.3768, 0.0284, 0.9701], ["O", 0.1552, 0.5247, 0.365], ["O", 0.8424, 0.6645, 0.3274], ["O", 0.2783, 0.2552, 0.3351], ["O", 0.5404, 0.8035, 0.2748], ["O", 0.6706, 0.5451, 0.0479], ["Zr", 0.6584, 0.1999, 0.2043], ["Zr", 0.7007, 0.4915, 0.6879], ["O", 0.9896, 0.0749, 0.4177], ["O", 0.1988, 0.4221, 0.1537], ["O", 0.5979, 0.9642, 0.6542], ["O", 0.0244, 0.6092, 0.1324], ["O", 0.9827, 0.266, 0.0135], ["O", 0.1653, 0.7765, 0.5883], ["O", 0.2082, 0.0249, 0.866], ["Zr", 0.1859, 0.1249, 0.6933], ["O", 0.2715, 0.411, 0.5402], ["O", 0.9437, 0.394, 0.4659], ["Be", 0.4907, 0.8062, 0.9201], ["Zr", 0.393, 0.9023, 0.3141], ["Zr", 0.8927, 0.7452, 0.1729], ["O", 0.7477, 0.6164, 0.8089], ["O", 0.8144, 0.0177, 0.5882], ["O", 0.3469, 0.8411, 0.9391], ["O", 0.4372, 0.0636, 0.3972], ["O", 0.4487, 0.3528, 0.0048], ["O", 0.7297, 0.8349, 0.1181], ["Be", 0.9376, 0.5026, 0.5798], ["Zr", 0.9052, 0.9536, 0.7409], ["Be", 0.487, 0.6268, 0.7208], ["Zr", 0.151, 0.8974, 0.1809], ["O", 0.2887, 0.7631, 0.1837], ["O", 0.6376, 0.3623, 0.315], ["O", 0.8437, 0.4407, 0.1997], ["Zr", 0.8913, 0.2087, 0.5303], ["O", 0.5744, 0.0984, 0.0567], ["O", 0.44, 0.8574, 0.4967], ["O", 0.8537, 0.4506, 0.9663], ["O", 0.9331, 0.0165, 0.9091], ["O", 0.3224, 0.6028, 0.0347], ["O", 0.8838, 0.206, 0.7159], ["Be", 0.3672, 0.3097, 0.5508], ["Be", 0.0261, 0.7163, 0.6338], ["Be", 0.6003, 0.7812, 0.148], ["Zr", 0.5734, 0.2408, 0.9175], ["O", 0.5565, 0.9313, 0.9126], ["O", 0.8899, 0.4454, 0.7043], ["O", 0.7149, 0.1193, 0.8616], ["O", 0.3501, 0.6352, 0.6665], ["O", 0.9893, 0.8681, 0.2804], ["O", 0.8128, 0.5804, 0.5382], ["Be", 0.4155, 0.2049, 0.3638], ["Be", 0.5504, 0.4714, 0.2868], ["O", 0.3346, 0.1885, 0.6126], ["O", 0.8623, 0.696, 0.9752], ["Be", 0.8251, 0.7167, 0.4744], ["Zr", 0.2314, 0.5952, 0.5314], ["Zr", 0.0117, 0.4231, 0.1159], ["Zr", 0.7242, 0.987, 0.9886], ["O", 0.7203, 0.3543, 0.5315], ["O", 0.4998, 0.7673, 0.7776], ["O", 0.0566, 0.5777, 0.6015], ["O", 0.6712, 0.3237, 0.7782]]}, "structure_after_r2scan": {"lattice_angstrom": [[10.956, 0.108, -0.134], [0.108, 11.346, 0.005], [-0.134, 0.005, 10.778]], "sites_fractional": [["O", 0.7012, 0.7954, 0.4991], ["Be", 0.7555, 0.4276, 0.0745], ["Be", 0.708, 0.9103, 0.5756], ["Be", 0.6095, 0.3318, 0.4492], ["Zr", 0.0856, 0.1226, 0.9667], ["O", 0.0852, 0.2331, 0.5521], ["O", 0.1071, 0.2347, 0.8114], ["O", 0.5714, 0.5976, 0.6019], ["Zr", 0.1437, 0.346, 0.4133], ["O", 0.2667, 0.1787, 0.0364], ["O", 0.3089, 0.9685, 0.6711], ["Zr", 0.449, 0.0281, 0.5848], ["Be", 0.7529, 0.2125, 0.7651], ["O", 0.4399, 0.1405, 0.8372], ["O", 0.2077, 0.9135, 0.3656], ["O", 0.0768, 0.4835, 0.9247], ["O", 0.0755, 0.0579, 0.1434], ["O", 0.7971, 0.0819, 0.142], ["O", 0.4274, 0.481, 0.2056], ["Be", 0.607, 0.8751, 0.7838], ["Zr", 0.054, 0.9042, 0.4703], ["Zr", 0.5424, 0.7086, 0.4547], ["Be", 0.7759, 0.5727, 0.9497], ["Be", 0.3535, 0.7431, 0.0515], ["O", 0.5096, 0.7294, 0.0476], ["O", 0.3294, 0.981, 0.1502], ["Zr", 0.9737, 0.3643, 0.8405], ["O", 0.0474, 0.8148, 0.0503], ["O", 0.0643, 0.9924, 0.6449], ["Be", 0.8211, 0.73, 0.8399], ["O", 0.7539, 0.86, 0.8294], ["Zr", 0.0576, 0.6644, 0.9399], ["O", 0.5209, 0.5267, 0.8191], ["O", 0.6878, 0.3065, 0.0627], ["O", 0.943, 0.7805, 0.5297], ["O", 0.4881, 0.2812, 0.4793], ["Zr", 0.4873, 0.5351, 0.996], ["O", 0.1811, 0.7197, 0.8327], ["Zr", 0.7847, 0.4884, 0.3722], ["O", 0.3537, 0.643, 0.3934], ["Zr", 0.3003, 0.7965, 0.7372], ["O", 0.0289, 0.2872, 0.2655], ["Zr", 0.943, 0.132, 0.2515], ["Zr", 0.2678, 0.5835, 0.2252], ["O", 0.4795, 0.2163, 0.2351], ["O", 0.7936, 0.2034, 0.3525], ["O", 0.9562, 0.7517, 0.7717], ["O", 0.6127, 0.5798, 0.3451], ["Zr", 0.3365, 0.301, 0.1447], ["Zr", 0.3788, 0.0282, 0.969], ["O", 0.1537, 0.5227, 0.3663], ["O", 0.8415, 0.6639, 0.3248], ["O", 0.2842, 0.2587, 0.3354], ["O", 0.5382, 0.8104, 0.2755], ["O", 0.6677, 0.5399, 0.0474], ["Zr", 0.6589, 0.2064, 0.2035], ["Zr", 0.6992, 0.4913, 0.69], ["O", 0.9809, 0.0712, 0.4186], ["O", 0.1981, 0.4194, 0.1547], ["O", 0.5986, 0.954, 0.6599], ["O", 0.0446, 0.6063, 0.1379], ["O", 0.9869, 0.269, 0.0155], ["O", 0.1654, 0.7726, 0.5864], ["O", 0.208, 0.0279, 0.869], ["Zr", 0.1858, 0.1224, 0.69], ["O", 0.2778, 0.4101, 0.5458], ["O", 0.9468, 0.4033, 0.4655], ["Be", 0.4904, 0.8069, 0.9241], ["Zr", 0.3913, 0.9104, 0.315], ["Zr", 0.893, 0.7435, 0.1706], ["O", 0.7462, 0.6165, 0.8103], ["O", 0.8174, 0.9876, 0.6014], ["O", 0.3476, 0.8443, 0.9385], ["O", 0.4402, 0.0645, 0.4002], ["O", 0.4469, 0.3563, 0.9981], ["O", 0.7304, 0.8356, 0.1183], ["Be", 0.939, 0.5079, 0.581], ["Zr", 0.9149, 0.9348, 0.7448], ["Be", 0.4909, 0.6294, 0.7223], ["Zr", 0.147, 0.8954, 0.1783], ["O", 0.2855, 0.7655, 0.1837], ["O", 0.6326, 0.3714, 0.31], ["O", 0.8444, 0.4436, 0.2003], ["Zr", 0.8957, 0.2336, 0.5229], ["O", 0.5727, 0.1041, 0.0536], ["O", 0.4365, 0.8572, 0.4986], ["O", 0.8521, 0.447, 0.9655], ["O", 0.9354, 0.0213, 0.9071], ["O", 0.3147, 0.6098, 0.0297], ["O", 0.8744, 0.2133, 0.7032], ["Be", 0.3707, 0.305, 0.5538], ["Be", 0.0298, 0.7119, 0.6327], ["Be", 0.6004, 0.7839, 0.1491], ["Zr", 0.5679, 0.241, 0.9111], ["O", 0.5562, 0.9295, 0.918], ["O", 0.89, 0.4467, 0.703], ["O", 0.7117, 0.1217, 0.8582], ["O", 0.3538, 0.6385, 0.6671], ["O", 0.9906, 0.8615, 0.2807], ["O", 0.8143, 0.5833, 0.5392], ["Be", 0.4201, 0.2038, 0.3667], ["Be", 0.5459, 0.479, 0.2816], ["O", 0.3331, 0.1836, 0.6062], ["O", 0.8666, 0.6821, 0.9822], ["Be", 0.8248, 0.7146, 0.4765], ["Zr", 0.2331, 0.5908, 0.5334], ["Zr", 0.0108, 0.4247, 0.1183], ["Zr", 0.7241, 0.9925, 0.9881], ["O", 0.7204, 0.3684, 0.5274], ["O", 0.504, 0.7655, 0.7812], ["O", 0.0599, 0.5769, 0.6057], ["O", 0.6656, 0.3233, 0.7738]]}, "run_times": ["r²SCAN and HSE06 on the channel's crystal in our DFT code (8 atoms): 8 s on 16 vCPUs (Intel Xeon).", "melt, quench and vibrations of the glass with PET-MAD, 6 runs (112 atoms): 928 to 2,908 s each on 4 vCPUs (AMD EPYC, Intel Xeon).", "r²SCAN relaxation of the glass in our DFT code, 6 runs (112 atoms): 123 to 518 s each on 16 vCPUs (AMD EPYC, Intel Xeon).", "levels of the glass in our DFT code, once with HSE06 and twice with dielectric-dependent PBE0, 6 runs (112 atoms): 286 to 449 s each on 16 vCPUs (AMD EPYC, Intel Xeon).", "melt and quench of the insulator on the channel with PET-MAD, 10 runs (284 atoms): 678 to 1,928 s each on 16 vCPUs (Intel Xeon).", "r²SCAN relaxation of the stack in our DFT code, 10 runs (380 atoms): 166 to 550 s each on 16 vCPUs (AMD EPYC, Intel Xeon)."]}